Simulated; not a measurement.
{"formula": "ZrPdCuIn", "space_group": "F-43m", "property": "orbital make-up of the electronic states", "method": {"name": "r²SCAN, with Löwdin's projections of the states", "program": "our DFT code", "known_error": "In our tests on 61 crystals, our DFT code and VASP agreed within 0.05 eV on a centre and 1 point on a share nine times in ten, but another choice of orbitals often changes a share by 10 to 60% of itself, and typically moves a centre by 0.1 eV, or by 0.3 for an early metal's d and 0.7 for a metal's p."}, "notes": ["Our DFT code projects the states on free atoms' orbitals, made orthogonal by Löwdin's method, and our own script averages over energy, so counts and shares are approximate.", "A shell's centre is the mean energy of the middle 80% of its filled states, over all its element's atoms, and its marks are the means around their 10% and 90% points. Its count includes its share of the bonds, so a formally empty shell has one too.", "Energies are from the Fermi level, and states are counted down to −12 eV, or −17 for Zr 4d, In 5s and In 5p. A shell may have gaps between its marks, so its centre is a mean and needn't be a level. Weight in a distant band can pull a mark far out, and the centre too.", "Densities of states are of both spins, and are converged to about 5%, except beside narrow peaks and in dips. Those at the Fermi level are averaged over about 0.1 eV, so beside a steep edge they take in its tail.", "The rest of the states lies in shells that aren't named, such as most elements' outer s, or in no orbital, as between the atoms. Most metals' empty p shells aren't projected on, so their neighbours' counts and shares take in part of that weight.", "These states are calculated without spin–orbit coupling, which would split In 5p."], "structure": {"cell": {"a": 6.493}, "sites": [["Zr", "4a", 0, 0, 0], ["Pd", "4c", 0.25, 0.25, 0.25], ["Cu", "4d", 0.75, 0.75, 0.75], ["In", "4b", 0.5, 0.5, 0.5]], "relaxed_in": "r²SCAN", "starting_structure": "a calculated one from the Alexandria database"}, "values": {"filled_shells": {"Zr 4d": {"electrons_per_atom": 3.1, "centre_eV": -2.35, "lower_mark_eV": -5.4, "upper_mark_eV": -0.3}, "Pd 4d": {"electrons_per_atom": 9.2, "centre_eV": -3.54, "lower_mark_eV": -4.7, "upper_mark_eV": -2.1}, "Cu 3d": {"electrons_per_atom": 9.7, "centre_eV": -3.16, "lower_mark_eV": -4.0, "upper_mark_eV": -2.3}, "In 5s": {"electrons_per_atom": 1.1, "centre_eV": -6.42, "lower_mark_eV": -8.0, "upper_mark_eV": -2.1}, "In 5p": {"electrons_per_atom": 2.6, "centre_eV": -2.93, "lower_mark_eV": -5.5, "upper_mark_eV": -0.6}}, "states_at_the_fermi_level_per_eV_per_atom": 0.37, "mean_states_per_eV_per_atom_in_ranges_from_the_fermi_level": {"−1.5 to 0 eV": 0.6, "−0.3 to 0 eV": 0.54, "0 to 0.3 eV": 0.26, "0 to 1.5 eV": 0.31}, "shares_at_the_fermi_level_percent": {"Zr 4d": 54, "In 5p": 17, "Pd 4d": 10, "Cu 3d": 9, "In 5s": 1, "the rest": 8}, "states_at_the_fermi_level_per_eV_per_atom_of_its_element": {"Zr 4d": 0.79, "Pd 4d": 0.15, "Cu 3d": 0.14, "In 5s": 0.013, "In 5p": 0.26}}, "ground_state": {"method": "r²SCAN", "program": "our DFT code", "energy_above_hull_meV_per_atom": 0, "magnetic_order": "none"}, "notes_on_the_results": {"notes": ["Within 1.5 eV of the Fermi level the density of states, per eV and atom and averaged over about 0.1 eV, is highest (0.66) at −0.30 eV. It stays above half of that from −1.78 to +0.08 eV, which reaches beyond those 1.5 eV. Within 1.5 eV of the Fermi level it is lowest (0.18) at +0.35 eV."]}, "run_times": {"this_property": ["Our DFT code, r²SCAN single point with density of states (4 atoms, 10×10×10 k-mesh, 18×18×18 k-mesh for the density of states): 24 s on 4 vCPUs (AMD EPYC)."]}}